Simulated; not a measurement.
{"title": "Diffusion of Ag through Ta, by vacancies", "series": ["Ag in elemental metals, on the host's site", "Guests in Ta, on the host's site"], "method": "Plane-wave PAW DFT in our DFT code, in a neutral periodic cell of the ideal crystal, of fixed size, at 0 K, with no zero-point energy or spin–orbit coupling. The learned potential PET-OMat-S 1.0 proposed starting structures, and gives none of the values. r²SCAN relaxed them with quicker settings: a 2×2×2 k-mesh, a smearing of 0.2 eV, coarser grids, larger cores for a host's late metals, and plane waves that fade out around 390 eV. r²SCAN's energies are single points at those structures, on a 5×5×5 mesh (interpolated from a coarser one) with that cutoff at 450 eV and a search for lower electronic and magnetic states, and are extrapolated from a smearing of 0.1 eV to none. PBEsol, RPBE and optB86b-vdW gave single points on the coarse mesh, with spin only where r²SCAN has moments and with those structures stretched to each one's own lattice, and take r²SCAN's correction for the mesh. Tantalum has 13 valence electrons.", "search": "The potential found 3 forms and tried 22 paths between them. r²SCAN then made 4 relaxations, screened the saddles that could matter by single points, and made 2 climbing-image elastic bands, from bent starts. No saddle's vibrations were calculated. The search allows one vacancy, within 5.2 Å of the guest, and at most one host atom on a wrong site, so it leaves out clusters of vacancies. This is diffusion through the perfect lattice, while in a real film grain boundaries are often much faster.", "definitions": "The migration barrier is the highest saddle of the lowest path found on which the guest can travel without end, over the defect's lowest form. The pair has to travel as a whole, so the vacancy must also get round the guest, or leave it and come back. A binding energy is positive where the two attract. The activation energies are the highest saddle over the lone guest on its site, with and without the cost of making the vacancy, and hold at low temperature while few guests are paired. But where a vacancy costs less than the binding energy, most guests on these sites are paired in equilibrium, so the one with equilibrium vacancies counts from the pair, and equals the migration barrier. Clusters aren't allowed for. A guest that prefers another sort of site has to pay that difference too. A removed host atom joins the host. A relaxation volume is by how much the defect would swell a free crystal, and directions are on the conventional cell's three axes.", "known_errors": "Against measurements, the main method's activation energies were 7% off on average (0.23 eV, and at worst 32% too low, for Pt in Pt) for self-diffusion in 9 metals, and 6% off on average (0.22 eV, and at worst 17% too high, for Al in Zr) for 14 solutes in Ni, W, Ti and Zr. Differences between guests in one host were off by 0.28 eV, which is 74% of their mean size, and 10 of the 11 over 0.3 eV had the right sign. That misses our mark for the differences. The barrier wasn't checked apart from the other terms. In tests, a final mesh 1.6 times as dense moved 9 barriers by 0.01 eV on average (0.4% of their size, and 0.03 eV at most), and 21 vacancies' formation energies by 0.03 eV on average (1.4% of their size, and 0.13 eV at most). Cells of twice the size moved 14 barriers by 0.09 eV on average (3.0% of their size, and 0.39 eV at most), and 12 vacancies' formation energies by 0.07 eV on average (2.3% of their size, and 0.29 eV at most). VASP in our DFT code's place moved 7 barriers by 0.01 eV on average (0.3% of their size, and 0.02 eV at most), and 4 vacancies' formation energies by 0.01 eV on average (0.3% of their size, and 0.02 eV at most). The search can miss a lower path or form. Of 53 routes that a test searched again, twice as hard and with other potentials, 4 ended with a saddle or a resting form over 0.1 eV lower, and 2 with one that much higher, by up to 23% of the barrier. Binding energies are less sure in proportion. The denser mesh moved 7 of them by 0.03 eV on average (9% of their size, and 0.06 eV at most), and the larger cells moved 10 by 0.04 eV (10%, and 0.14 eV at most).", "host": {"name": "Ta", "structure": "body-centred cubic", "space_group": "Im-3m (229)", "r²SCAN lattice constants, Å": [3.305, 3.305, 3.305], "r²SCAN bulk modulus, GPa": 201, "supercell": "108 sites, at least 14.02 Å from their images"}, "values": {"migration barrier, eV": {"r²SCAN": 1.17, "PBEsol": 1.04, "RPBE": 0.97, "optB86b-vdW": 0.98}, "vacancy's formation energy, eV": {"r²SCAN": 3.17, "PBEsol": 3.27, "RPBE": 2.95, "optB86b-vdW": 3.19}, "activation energy with equilibrium vacancies, eV": {"r²SCAN": 4.04, "PBEsol": 4.0, "RPBE": 3.64, "optB86b-vdW": 3.87}, "binding energy of the lowest pair, eV": {"r²SCAN": 0.3, "PBEsol": 0.31, "RPBE": 0.28, "optB86b-vdW": 0.29}, "activation energy at a fixed concentration of vacancies, eV": {"r²SCAN": 0.87, "PBEsol": 0.73, "RPBE": 0.69, "optB86b-vdW": 0.69}, "r²SCAN binding energy of a pair 4.67 Å apart, partly with the quicker settings, eV": -0.02, "the path's highest hop that moves the guest": {"in which": "the guest moves 2.81 Å", "its top over the lowest pair, eV": {"r²SCAN": 1.17, "PBEsol": 1.04, "RPBE": 0.97, "optB86b-vdW": 0.98}}, "directions": "That barrier is for travel in all three dimensions.", "agreement": "r²SCAN, PBEsol, RPBE and optB86b-vdW put the migration barrier from 0.97 to 1.17 eV, a spread of 17% of r²SCAN's value."}, "rates": {"about": "Each is log₁₀ of a rate in s⁻¹, as ν exp(−E/kT) with that functional's energy. ν is 2.2 THz, the frequency in a sine-shaped well of the limiting hop's r²SCAN height, length and mass. That leaves out the entropy and the number of equivalent hops, which can add two or more decades, and an error of 0.1 eV is 0.75 decades at 400 °C.", "one pair's passages over the highest saddle": {"100 °C": {"r²SCAN": -3.4, "PBEsol": -1.7, "RPBE": -0.8, "optB86b-vdW": -0.9}, "400 °C": {"r²SCAN": 3.6, "PBEsol": 4.6, "RPBE": 5.1, "optB86b-vdW": 5.0}, "800 °C": {"r²SCAN": 6.9, "PBEsol": 7.5, "RPBE": 7.8, "optB86b-vdW": 7.8}}, "one guest atom's, with equilibrium vacancies": {"100 °C": {"r²SCAN": -42.2, "PBEsol": -41.7, "RPBE": -36.8, "optB86b-vdW": -39.9}, "400 °C": {"r²SCAN": -17.9, "PBEsol": -17.6, "RPBE": -14.9, "optB86b-vdW": -16.6}, "800 °C": {"r²SCAN": -6.6, "PBEsol": -6.5, "RPBE": -4.8, "optB86b-vdW": -5.8}}}, "the lowest form, in r²SCAN": {"form": "The guest is on a site of Ta, 0.06 Å from its centre. Empty site: Ta (3.4 Å from the guest).", "guest's nearest atoms' distances, Å": {"Ta": [2.89, 2.89, 2.89, 2.89, 2.91, 2.91, 2.91, 2.91, 3.26, 3.28, 3.28, 3.28, 3.28]}, "guest's Bader charge, e": -1.15, "guest's Bader volume, Å³": 20.8, "guest's moment, μB": 0.0, "relaxation volume, Å³": -8.8, "atoms around the guest (x y z from it, Å)": "Ta -1.63 1.69 1.69; Ta -1.63 1.69 -1.69; Ta -1.63 -1.69 1.69; Ta -1.63 -1.69 -1.69; Ta 1.81 1.61 -1.61; Ta 1.81 1.61 1.61; Ta 1.81 -1.61 -1.61; Ta 1.81 -1.61 1.61; Ta -3.26 0.00 0.00; Ta 0.07 3.28 0.00; Ta 0.07 0.00 3.28; Ta 0.07 -3.28 0.00; Ta 0.07 0.00 -3.28"}, "the highest saddle, in r²SCAN": {"on a hop in which": "the guest moves 2.81 Å", "guest's nearest atoms' distances, Å": {"Ta": [2.82, 2.82, 2.82, 2.82, 2.82, 2.83, 3.44, 3.44, 3.44, 3.44, 3.45, 3.46]}, "guest's Bader charge, e": -0.79, "guest's Bader volume, Å³": 21.2, "guest's moment, μB": 0.0, "relaxation volume, Å³": -7.4, "atoms around the guest (x y z from it, Å)": "Ta 2.58 -0.81 0.80; Ta -2.58 0.81 -0.81; Ta -0.80 2.58 0.80; Ta 0.80 0.81 2.58; Ta -0.80 -0.81 -2.58; Ta 0.80 -2.59 -0.81; Ta 2.37 2.37 0.76; Ta -2.37 0.76 2.37; Ta 2.37 -0.76 -2.38; Ta -2.37 -2.37 -0.76; Ta 0.77 -2.38 2.38; Ta -0.77 2.38 -2.38"}, "path": {"about": "Energies here are r²SCAN's with the quicker settings, over form A, which is the lowest with the final ones. These hops can be repeated without end, and each round advances the guest by 1.65 Å along [0 0 1] on average.", "forms": {"A": {"energy, eV": 0.0, "form": "The guest is on a site of Ta, 0.06 Å from its centre. Empty site: Ta (3.4 Å from the guest)."}, "B": {"energy, eV": 0.23, "form": "The guest is on a site of Ta, 0.02 Å from its centre. Empty site: Ta (2.8 Å from the guest)."}}, "hops": [{"from": "A", "to": "B", "in which": "an atom of Ta moves 2.61 Å", "top, eV": 0.97}, {"from": "B", "to": "B", "in which": "the guest moves 2.81 Å", "top, eV": 1.1}, {"from": "B", "to": "A", "in which": "an atom of Ta moves 2.61 Å", "top, eV": 0.97}]}, "run_times": ["r²SCAN relaxation of the perfect supercell, in our DFT code (108 atoms): 93 s on 16 vCPUs (AMD EPYC).", "r²SCAN single points at the full cutoff, on the fine mesh with a search for lower electronic states, and on the coarse mesh, in our DFT code, 6 runs (107 to 108 atoms): 744 to 3,381 s each on 16 vCPUs (AMD EPYC, Intel Xeon).", "single points in PBEsol, RPBE, optB86b-vdW, in our DFT code, 4 runs (107 to 108 atoms): 172 to 911 s each on 8 vCPUs (AMD EPYC, Intel Xeon).", "relaxations of a reference crystal or molecule in each functional, in our DFT code, 4 runs (1 to 4 atoms): 5 to 11 s each on 8 vCPUs (AMD EPYC).", "a search for forms and paths with the learned potential PET-OMat-S 1.0, which only proposes structures (107 atoms): 259 s on 8 vCPUs (AMD EPYC).", "a stretch of the search for the lowest path, which is many r²SCAN relaxations and elastic bands, in our DFT code (107 atoms): 1,241 s on 16 vCPUs (AMD EPYC).", "a search for single sites' forms with the learned potential PET-OMat-S 1.0, which only proposes structures, 2 runs (107 to 108 atoms): 56 to 107 s each on 4 vCPUs (AMD EPYC).", "r²SCAN relaxations of one site, in our DFT code, 2 runs (107 to 108 atoms): 90 to 176 s each on 8 vCPUs (AMD EPYC)."]}